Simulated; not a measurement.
{"formula": "Ge3N4", "space_group": "P31c", "property": "point defect", "of": {"defect": "N vacancy", "site": ["N", "6c", 0.0032, 0.6835, 0.0428]}, "method": {"name": "HSE06 supercell at one k-point, with the atoms held where r²SCAN left them after a search in PBEsol, and corrected for its size", "program": "VASP 6.6.1, with our DFT code for the band gap and the permittivities, and pydefect 0.10.1 for the correction", "known_error": "Seven anion vacancies' levels were 0.5 eV from measured ones on average."}, "notes": ["The remaining notes are on the crystal's structure and ground state.", "The gap in r²SCAN is typically 20 to 30% too narrow, by our tests."], "caution": "Some of these results are doubtful; see the notes after them.", "structure": {"cell": {"a": 8.215, "c": 5.94}, "sites": [["Ge", "6c", 0.0823, 0.5115, 0], ["Ge", "6c", 0.0859, 0.8326, 0.2963], ["N", "2a", 0, 0, 0.2972], ["N", "2b", "1/3", "2/3", 0.9391], ["N", "6c", 0.0032, 0.6835, 0.0428], ["N", "6c", 0.0447, 0.3884, 0.2722]], "relaxed_in": "r²SCAN", "starting_structure": "a calculated one from the Materials Project"}, "values": {"host_band_gap_eV": 3.8, "stable_charges": [1, 0, -1], "further_charges_may_be_stable": true, "transition_levels": [{"charges": "+1/0", "above_valence_band_eV": 1.9, "below_conduction_band_eV": 1.89}, {"charges": "0/-1", "above_valence_band_eV": 2.43, "below_conduction_band_eV": 1.37}]}, "ground_state": {"method": "r²SCAN", "program": "our DFT code", "energy_above_hull_meV_per_atom": 0, "magnetic_order": "none"}, "notes_on_the_results": {"notes": ["Charges from +3 to −3 were calculated, in a supercell of 84 atoms whose images lie 10.1 Å apart. There, at one mean-value k-point, away from Γ, VASP relaxed 20 defect structures with PBEsol, and then, with r²SCAN, the best at each charge that the defect held. A relaxation stops, often at its first step in the second functional, once it is predicted to gain under 4 meV more in the first or 8 meV in the second, and that gain is counted. One that runs out of steps may have up to 50 meV left. The size correction (after Kumagai and Oba) uses a static permittivity of 9.1 to 9.2 by axis. Of three sites it is on the one that is lowest at a charge of +3, by 0.08 and 0.12 eV in PBEsol. Its other charges were started only there, and on another site its levels may differ. Of the four sites that N has, only three were calculated.", "VASP then ran HSE06 on five of the defect's structures and on the perfect cell, with the atoms held. Those are the states that were stable in r²SCAN or might become so, and the hybrid hasn't tested any other charge. The valence-band top is the perfect cell's highest level, moved by r²SCAN's step from its k-point to the true top, and the gap of 3.8 eV is HSE06's by our DFT code.", "As the Fermi level rises through the gap, the defect's charge seems to go from +1 to 0, then −1. (+1/0) lies 1.90 eV above the valence-band top and 1.89 eV below the conduction-band bottom. (0/−1) lies 2.43 eV above the valence-band top and 1.37 eV below the conduction-band bottom.", "Counting from the valence-band top, the study from r²SCAN's energies, in the same gap, has (+1/0) at 1.85 eV; (0/−1) at 2.39 eV; (−1/−2) at 3.76 eV.", "At a charge of +1, its 3 nearest Ge (at first 1.84 Å away) move about 0.05 Å inwards. At a charge of 0, with one unpaired electron and 38% of the atoms' spin on one Ge, its 3 nearest Ge (at first 1.84 Å away) move by up to 0.2 Å inwards. At a charge of −1, its 3 nearest Ge (at first 1.84 Å away) move by up to 0.4 Å inwards.", "The study in r²SCAN has these doubts, which the hybrid hasn't tested. A separate search, for the crystal's doping limits, found this defect lower, with a formation energy at the valence-band top of 4.86 eV at a charge of −1, 8.33 eV at −2 and 12.16 eV at −3, though perhaps on another site. So a stable charge or a level may be missing or wrong here.", "HSE06 often makes so wide a gap too narrow, by a few tenths of an eV or, in the widest, by over 2 eV, so levels may lie further from one edge or both than is given, and one just inside the true gap may be missed."]}, "run_times": {"this_property": ["Our DFT code, r²SCAN single point (28 atoms, 36 k-points): 20 s on 4 vCPUs (AMD EPYC).", "Our DFT code, HSE06 single point with band energies (28 atoms, 36 k-points, bands at 1 k-point): 1.8 min on 16 vCPUs (AMD EPYC).", "Our DFT code, r²SCAN single point with band energies (28 atoms, 80 k-points, bands at 4 k-points): 23 s on 4 vCPUs (AMD EPYC).", "Our DFT code, r²SCAN DFPT Γ-point phonons, permittivity and Born charges with their ground state (28 atoms, 80 k-points, further k-points of its own for the field's response): 2.8 min on 16 vCPUs (AMD EPYC).", "pydefect, finite-size charge corrections, 25 runs: 2 to 4 s each on 4 vCPUs (AMD EPYC), summing to 70 s.", "Its runs, timed or not, include those on the perfect crystal, and the semilocal search for the defect's structures."]}}